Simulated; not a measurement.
{"formula": "Mg4IrZn2", "space_group": "R-3m", "property": "electric field gradients and quadrupole couplings", "method": {"name": "r²SCAN", "program": "dft", "known_error": "In our tests on 74 crystals, 83 quadrupole couplings of various elements lay typically 10% from the measured ones, and within 25% four times in five, though small ones can be far off."}, "notes": ["Spin–orbit coupling is left out, which can move the gradients at and beside Ir. In our tests it moved some heavy elements' by next to nothing, and Bi's in Bi₂Se₃ by over half."], "caution": "Some of these results are doubtful; see the notes after them.", "values": {"sites": null}, "structure": {"cell": {"a": 4.465, "c": 21.686}, "sites": [["Mg", "6c", 0, 0, 0.1263], ["Mg", "6c", 0, 0, 0.3754], ["Ir", "3a", 0, 0, 0], ["Zn", "6c", 0, 0, 0.2554]], "relaxed_in": "r²SCAN", "starting_structure": "a calculated one from the Alexandria database"}, "ground_state": {"method": "r²SCAN", "program": "dft", "energy_above_hull_meV_per_atom": 85, "magnetic_order": "none"}, "notes_on_the_results": {"notes": ["The gradients are for atoms at rest. Vzz is the tensor's principal value of largest size, in 10²¹ V/m², and η its asymmetry. C_Q is the size of eQVzz/h, for ¹⁹¹Ir, which has spin 3/2 and Q = +816 mb (Stone, IAEA, INDC(NDS)-0833, 2021). A site's number counts its element's sites in the structure's order. None is given as a value, since a gradient at Ir didn't settle.", "The gradient at Ir didn't settle, since its Vzz of about −0.34 changes by 0.39 on a coarser mesh of k-points.", "Vzz at other sites: Mg1 −2.30, Mg2 +2.35, Zn −1.44.", "At another element's site that isn't called unsure, a coarser mesh of k-points may change the gradient by up to a quarter, or by 0.04 × 10²¹ V/m² where it is small."]}, "run_times": {"this_property": ["r²SCAN single point with electric field gradients (7 atoms, 4,000 k-points, 800 eV cutoff): 20 s on 16 vCPUs (AMD EPYC).", "r²SCAN single point with electric field gradients (7 atoms, 1,372 k-points, 800 eV cutoff): 67 s on 4 vCPUs (Intel Xeon).", "Together these used 9.8 vCPU-minutes."]}}